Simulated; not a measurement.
{"formula": "Li3BiMnO6", "space_group": "C2", "property": "magnetic ground state among collinear orders", "method": {"name": "r²SCAN+U (U = 1.7 eV on Mn)", "program": "dft", "known_error": "On oxides and halides with a U in our tests, it told rightly whether a magnet has a net moment or is an antiferromagnet in 158 of 184, missed measured ordered moments by 0.3 μB on average, and gave an order to 10 of 11 that really have none. Its competing phases and elements may have used any of our builds. Put on one zero, their energies agreed within 0.13 meV per atom in nine of ten, but about one magnetic run in fifty ended in another state."}, "notes": ["The moments are spins alone, and a site's is that within a sphere whose radius is about 0.4 of its atom's shortest bond.", "A label such as O1 counts that element's sites, in the structure's order.", "The values with spin–orbit coupling rest on a further run, with no atom moved and the spins started along c. All the others leave it out.", "In our tests on oxides, the gap in r²SCAN with a U missed measured ones by 0.5 eV on average, and was about as often too wide as too narrow."], "caution": "Some of these results are doubtful; see the notes after them.", "values": {"magnetic_order": "antiferromagnetic", "kind_of_order_is_decided_in_this_method": true, "net_moment_μB_per_formula_unit": 0.0, "site_moments_μB": {"Mn": [2.62, -2.62], "O1": [0.02, -0.02]}, "with_spin_orbit": {"sizes_of_spin_moments_μB": {"Mn": 2.62}}, "without_it_on_the_same_k_points": {"sizes_of_spin_moments_μB": {"Mn": 2.62}}, "list_of_orders": [{"order": "the ground state's order (spins opposed in half of the Mn–Mn pairs at 5.23 Å, all at 5.26 Å and none at 5.29 Å)", "energy_meV_per_magnetic_atom": -7.9}, {"order": "spins opposed in all of the Mn–Mn pairs at 5.23 Å, none at 5.26 Å and all at 5.29 Å", "energy_meV_per_magnetic_atom": -7.8}, {"order": "spins opposed in all of the Mn–Mn pairs at 5.23 Å, none at 5.26 Å and none at 5.29 Å", "energy_meV_per_magnetic_atom": -7.8}, {"order": "spins opposed in half of the Mn–Mn pairs at 5.23 Å, all at 5.26 Å and all at 5.29 Å", "energy_meV_per_magnetic_atom": -7.4}, {"order": "parallel spins", "energy_meV_per_magnetic_atom": 0}]}, "structure": {"cell": {"a": 5.262, "b": 9.041, "c": 5.292, "beta": 111.98}, "sites": [["Li", "2a", 0, 0, 0], ["Li", "2a", 0, 0.3857, 0], ["Li", "2b", 0, 0.8489, 0.5], ["Bi", "2b", 0, 0.1857, 0.5], ["Mn", "2b", 0, 0.5206, 0.5], ["O", "4c", 0.2142, 0.3699, 0.7325], ["O", "4c", 0.2308, 0.5158, 0.2909], ["O", "4c", 0.2469, 0.669, 0.7217]], "relaxed_in": "r²SCAN+U (U = 1.7 eV on Mn)", "starting_structure": "a calculated one from the Open Quantum Materials Database"}, "ground_state": {"method": "r²SCAN+U", "program": "dft", "energy_above_hull_meV_per_atom": 70}, "notes_on_the_results": {"notes": ["By their coarse meshes of k-points, the list's energies can be several meV off.", "Spins are opposed in half of the Mn–Mn pairs at 5.23 Å and in all at 5.26 Å. The spins form alternating (110) layers, 4.3 Å apart.", "This is the lowest state found from seven collinear starts. The list's distances and energies, per Mn, are from rougher runs with fewer k-points, on the structure relaxed from parallel spins. With the full k-points, and relaxed only where that promised a gain, this state lies 7.8 meV per Mn below parallel spins. Relaxing this order promised next to no gain, so its structure is the one to which the parallel start relaxed. The list leaves out further states, from +0.2 up."]}}